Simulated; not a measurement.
{"formula": "Ti6O", "space_group": "Cmmm", "property": "Bader charges", "method": {"name": "r²SCAN, with Bader's analysis of an all-electron density by linearised augmented plane waves (LAPW), on the structure that was relaxed by PAW", "program": "The DFT code, after a first analysis in the DFT code", "known_error": "LAPW is used since a first analysis by PAW showed a very flat density between the atoms. There a small change of the density can create, remove or multiply the electrons outside the atoms, and the DFT code warns that even a small error or strain can change an atom's charge by over 1 e. We give no figure for LAPW's own error, and these values are for one functional, one volume and one k-mesh, and for its default basis. A larger basis can still change or remove a faint maximum."}, "notes": ["Sites are numbered by element in the order of the structure's list, and are given only where an element's atoms differ by 0.05 e or more.", "A Bader charge is not an oxidation state: in a salt it's usually smaller, and in an alloy it also counts how the atoms share the space.", "Our own script averages the atoms' charges, and gives any maximum of the density on a bond between two like atoms of a non-metal or metalloid to those atoms.", "Electrons between the atoms, as in an electride, count as an atom's unless the density has a maximum there."], "values": {"mean_charges_e": {"Ti": 0.25, "O": -1.49}, "charges_of_unlike_sites_e": {"Ti1": 0.83, "Ti2": 0.65, "Ti3": 0.0}, "mean_basin_volumes_Å3": {"Ti": 15.8, "O": 9.8}}, "structure": {"cell": {"a": 4.456, "b": 8.171, "c": 5.747}, "sites": [["Ti", "2a", 0, 0, 0], ["Ti", "2d", 0, 0, 0.5], ["Ti", "8n", 0, 0.3256, 0.2534], ["O", "2b", 0.5, 0, 0]], "relaxed_in": "r²SCAN", "starting_structure": "a calculated one from the Open Quantum Materials Database"}, "ground_state": {"method": "r²SCAN", "program": "dft", "energy_above_hull_meV_per_atom": 22, "magnetic_order": "none"}, "notes_on_the_results": {"notes": ["LAPW finds no maxima of the density that belong to no atom, but a small change of the density could create some.", "A run by PAW on the same build, with a cutoff of 700 eV, has no electrons outside the atoms, and the same charges within 0.01 e.", "The remaining notes are on the crystal's structure and ground state.", "The crystal lies 22 meV per atom above another structure of this formula, a measured one (COD 1529015) in space group P-31c."]}, "run_times": {"this_property": ["r²SCAN single point with Bader charges (7 atoms, 1,008 k-points): 44 s on 4 vCPUs (AMD EPYC).", "r²SCAN all-electron LAPW single point with Bader charges (7 atoms, 1,008 k-points): 3.7 min on 4 vCPUs (Intel Xeon).", "r²SCAN single point with Bader charges (7 atoms, 1,008 k-points, 700 eV cutoff): 34 s on 4 vCPUs (Intel Xeon).", "Together these used 20 vCPU-minutes."]}}